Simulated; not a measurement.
{"formula": "TiMnIrGa", "space_group": "I-4m2", "property": "a calculation that gave no result", "of": {"calculation": "magnetocrystalline anisotropy", "settings": {"functional": "r2SCAN", "self-consistent": false}}, "method": {"name": "magnetocrystalline anisotropy, for the crystal as relaxed in r²SCAN", "program": "dft"}, "notes": ["The remaining notes are on the crystal's structure and ground state.", "r²SCAN can choose the wrong magnetic order, or give one to a crystal that really has none."], "caution": "The crystal's structure or ground state is in some doubt; see the notes after the results.", "structure": {"cell": {"a": 4.442, "c": 5.847}, "sites": [["Ti", "2a", 0, 0, 0], ["Mn", "2c", 0, 0.5, 0.25], ["Ir", "2d", 0, 0.5, 0.75], ["Ga", "2b", 0, 0, 0.5]], "relaxed_in": "r²SCAN", "starting_structure": "a calculated one from the Open Quantum Materials Database"}, "ground_state": {"method": "r²SCAN", "program": "dft", "energy_above_hull_meV_per_atom": 28, "magnetic_order": "antiferromagnetic"}, "notes_on_the_results": {"notes": ["The anisotropy is not settled, since the spins' response to spin–orbit coupling comes out unstable. An unstable response may be the method's fault, or the calculated collinear order may be no minimum.", "The remaining notes are on the crystal's structure and ground state.", "The crystal's relaxation began in space group F-43m with 4 atoms in the primitive cell, and didn't keep that symmetry.", "Calculated moments can open a gap as narrow as this crystal's in one that is really a metal, as r²SCAN's do in TaSe₂, though a real gap may also be wider."]}, "run_times": {"this_calculation": ["r²SCAN single point with force-theorem magnetic anisotropy, stopped by an error, 3 runs (16 atoms, 75 k-points, spin-polarised): 34 to 56 s each on 16 vCPUs (AMD EPYC), summing to 2.1 min."]}}